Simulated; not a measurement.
{"formula": "Li2TiGeO5", "space_group": "P4/nmm", "property": "large polarons", "method": {"name": "r²SCAN, by Fröhlich's model and Feynman's solution of it, from the band masses, the Born charges and the vibrations at Γ", "program": "dft", "known_error": "In our tests on six simple semiconductors and halides, the electrons' coupling lay within 20% of the value that follows from measurements in five (listed by Devreese, arXiv:cond-mat/0004497) and was half of it in CuCl (whose measured phonon we took from memory), and holes, edges of d or f bands and compounds of Pb, Bi or Po weren't tested."}, "notes": ["The remaining notes are on the crystal's structure and ground state.", "In a wide-gap oxide of Ti, V, Nb, Ta, Mo or W, the gap in r²SCAN is typically 0 to 15% below the measured edge of absorption, by our tests."], "caution": "Some of these results are doubtful; see the notes after them.", "structure": {"origin_choice": 2, "cell": {"a": 6.603, "c": 4.432}, "sites": [["Li", "4d", 0, 0, 0], ["Ti", "2c", 0.25, 0.25, 0.3914], ["Ge", "2b", 0.75, 0.25, 0.5], ["O", "2c", 0.25, 0.25, 0.7756], ["O", "8i", 0.25, 0.5367, 0.2662]], "relaxed_in": "r²SCAN", "starting_structure": "a calculated one from the Materials Project"}, "values": {"electron_frohlich_coupling": null, "electron_polaron_binding_meV": null, "electron_polaron_mass_m_e": null, "hole_frohlich_coupling": null, "hole_polaron_binding_meV": null, "hole_polaron_mass_m_e": null, "mean_longitudinal_polar_phonon_meV": null}, "ground_state": {"method": "r²SCAN", "program": "dft", "energy_above_hull_meV_per_atom": 1, "magnetic_order": "none"}, "notes_on_the_results": {"notes": ["A vibration at Γ is imaginary, at 65i cm⁻¹, so the crystal would distort. That vibration's kinetic energy is 59% Li and 40% O. The model can't be solved with that vibration. ε∞, which doesn't depend on the vibrations, is 3.49."]}, "run_times": {"this_property": ["r²SCAN DFPT Γ-point phonons, permittivity and Born charges with their ground state (18 atoms, 48 k-points): 4.6 min on 16 vCPUs (Intel Xeon).", "r²SCAN single point with band energies, 2 runs (18 atoms, 48 k-points, bands at 49 k-points): 10 to 28 s each on 4 vCPUs.", "Together these used 76 vCPU-minutes."]}}